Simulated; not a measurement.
{"formula": "TaO2", "space_group": "P4_2/mnm", "property": "a calculation that gave no result", "of": {"calculation": "a search for hops corrected by DFT", "settings": {"ion": "O", "by": "vacancy", "directions": 1}}, "method": {"name": "a search for hops corrected by DFT, for the crystal as relaxed in r²SCAN", "program": "UPET 0.3.1, and the DFT code"}, "notes": ["The remaining notes are on the crystal's structure and ground state.", "A real form can lie above another if it is made at high pressure or temperature. DFT can also misrank two forms, as r²SCAN puts rutile above anatase, and hcp Co above bcc."], "structure": {"cell": {"a": 4.964, "c": 2.852}, "sites": [["Ta", "2a", 0, 0, 0], ["O", "4f", 0.285, 0.285, 0]], "relaxed_in": "r²SCAN", "starting_structure": "a calculated one from the Materials Project"}, "ground_state": {"method": "r²SCAN", "program": "dft", "energy_above_hull_meV_per_atom": 84, "magnetic_order": "none"}, "notes_on_the_results": {"notes": ["No barrier is given for O by vacancies, since DFT didn't settle the saddle in 10 steps from the learned potential's structure. The search ran in the learned potential PET-MAD, in a supercell of 48 atoms that repeats every 9.0 Å, with the crystal's lattice held. The vacancy is neutral, since the crystal is a metal. In PET-MAD the perfect supercell is slightly unstable: relaxed from small random shifts, its atoms end up to 0.12 Å from their sites, and its energy falls by 6.2 meV per atom, or 0.30 eV in all. The hops are those of the distorted supercell, with one of each kind standing for the rest. Energies are counted from the vacancy's lowest form, and the potential's values, in the same supercell, are in brackets. Those come from structures that the potential relaxed and DFT didn't. The hop calculated in r²SCAN is one of 2.85 Å along c, with its saddle at 1.46 eV (1.66). DFT's steps broke off before they had settled the saddle at 1.46 eV, so that energy is only the last step's, and is no result. The potential's own energies, on structures that it relaxed and DFT didn't, give 1.66 eV in this supercell. Taken as they stand, DFT's give a path along c at 1.46 eV. That figure comes from a run that broke down, so it is no result. In the supercell the potential has 1.66 eV for the saddle that limits its own easiest path, and on the same structures, with no atom moved, a second potential, PET-OMat, has 1.39 eV.", "The remaining notes are on the crystal's structure and ground state.", "Another structure of this formula, in space group I4_1/a, lies 45 meV per atom below the crystal."]}, "run_times": {"this_calculation": ["The learned potential PET-MAD, relaxations and nudged elastic bands for a vacancy's hops (47 atoms, at least 4 paths, minima and saddles relaxed again with 287 atoms): 8.8 min on 16 vCPUs (Intel Xeon).", "The learned potential PET-MAD, finite-difference Hessian to precondition DFT's steps, 2 runs (47 atoms): 43 to 46 s each on 4 vCPUs (AMD EPYC).", "r²SCAN single point, 18 runs (47 atoms, 5×5×5 k-mesh): 52 s to 1.9 min each on 16 vCPUs (AMD EPYC), summing to 23 min.", "Together these used 8.6 vCPU-hours."]}}